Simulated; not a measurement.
{"series": "The step along [-111] between (211) terraces, on the (523) faces of bcc crystals", "what_changes": "the crystal", "about": "These values are gathered from the members' own records, and the series may have further members that aren't given here. A pair of members is compared in the methods that have both. The methods disagree on it if two put it in opposite orders, each by more than any stated margin, and it's otherwise too close to tell if one is within that margin. Signs are counted likewise. A percentage is null where the mean size is within the margin. Agreement between methods doesn't show that they're right.", "quantities": [{"quantity": "the step's energy, in meV/Å", "methods_and_checks": ["Single points in VASP on PBEsol's structures, each stretched to the method's own bulk lattice, at 0 K and with no reconstruction. The slabs are about 18 Å thick, with 0.3 eV of smearing. The method missed our check against 13 measured step energies: r²SCAN+rVV10 was within 20% on Cu, Ag, Pt and Pb, but far off on TiN(111) and Nb(110). Its dipoles were 28% and 76% under two measured ones."], "members": [{"member": "Mo", "r²SCAN+rVV10": 75.4, "PBEsol": 67.3, "RPBE": 63.4, "LDA": 68.7}, {"member": "W", "note": "A numerical check moves PBEsol's 177 meV by 34 meV, so the values may be off by about as much. The thinner slab moves PBEsol's dipole of -0.034 debye by 0.012, so the dipoles are only rough.", "r²SCAN+rVV10": 73.6, "PBEsol": 64.7, "RPBE": 61.0, "LDA": 66.7}], "agreement": {"margin": 3.0, "all methods": {"on_each_member's_sign": {"agree": 2, "disagree": 0}, "on_each_pair's_order": {"agree": 0, "disagree": 0, "too_close_to_tell": 1}}, "PBEsol against r²SCAN+rVV10": {"on_each_member's_sign": {"agree": 2, "disagree": 0}, "on_each_pair's_order": {"agree": 0, "disagree": 0, "too_close_to_tell": 1}, "mean_difference": -8.5, "mean_absolute_difference_as_percent_of_the_mean_size": 11.4, "mean_absolute_difference_in_changes_between_members_as_percent_of_their_mean_size": null}, "RPBE against r²SCAN+rVV10": {"on_each_member's_sign": {"agree": 2, "disagree": 0}, "on_each_pair's_order": {"agree": 0, "disagree": 0, "too_close_to_tell": 1}, "mean_difference": -12.3, "mean_absolute_difference_as_percent_of_the_mean_size": 16.5, "mean_absolute_difference_in_changes_between_members_as_percent_of_their_mean_size": null}, "LDA against r²SCAN+rVV10": {"on_each_member's_sign": {"agree": 2, "disagree": 0}, "on_each_pair's_order": {"agree": 0, "disagree": 0, "too_close_to_tell": 1}, "mean_difference": -6.8, "mean_absolute_difference_as_percent_of_the_mean_size": 9.1, "mean_absolute_difference_in_changes_between_members_as_percent_of_their_mean_size": null}}}, {"quantity": "the step's dipole, in debye for each period", "methods_and_checks": ["Single points in VASP on PBEsol's structures, each stretched to the method's own bulk lattice, at 0 K and with no reconstruction. The slabs are about 18 Å thick, with 0.3 eV of smearing. The method missed our check against 13 measured step energies: r²SCAN+rVV10 was within 20% on Cu, Ag, Pt and Pb, but far off on TiN(111) and Nb(110). Its dipoles were 28% and 76% under two measured ones."], "members": [{"member": "Mo", "r²SCAN+rVV10": -0.043, "PBEsol": -0.047, "RPBE": -0.049, "LDA": -0.047}, {"member": "W", "note": "A numerical check moves PBEsol's 177 meV by 34 meV, so the values may be off by about as much. The thinner slab moves PBEsol's dipole of -0.034 debye by 0.012, so the dipoles are only rough.", "r²SCAN+rVV10": -0.031, "PBEsol": -0.034, "RPBE": -0.036, "LDA": -0.034}], "agreement": {"margin": 0.02, "all methods": {"on_each_member's_sign": {"agree": 2, "disagree": 0}, "on_each_pair's_order": {"agree": 0, "disagree": 0, "too_close_to_tell": 1}}, "PBEsol against r²SCAN+rVV10": {"on_each_member's_sign": {"agree": 2, "disagree": 0}, "on_each_pair's_order": {"agree": 0, "disagree": 0, "too_close_to_tell": 1}, "mean_difference": -0.0035, "mean_absolute_difference_as_percent_of_the_mean_size": 9.5, "mean_absolute_difference_in_changes_between_members_as_percent_of_their_mean_size": null}, "RPBE against r²SCAN+rVV10": {"on_each_member's_sign": {"agree": 2, "disagree": 0}, "on_each_pair's_order": {"agree": 0, "disagree": 0, "too_close_to_tell": 1}, "mean_difference": -0.0055, "mean_absolute_difference_as_percent_of_the_mean_size": 14.9, "mean_absolute_difference_in_changes_between_members_as_percent_of_their_mean_size": null}, "LDA against r²SCAN+rVV10": {"on_each_member's_sign": {"agree": 2, "disagree": 0}, "on_each_pair's_order": {"agree": 0, "disagree": 0, "too_close_to_tell": 1}, "mean_difference": -0.0035, "mean_absolute_difference_as_percent_of_the_mean_size": 9.5, "mean_absolute_difference_in_changes_between_members_as_percent_of_their_mean_size": null}}}]}